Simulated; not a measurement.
{"formula": "BaZrO3", "space_group": "R-3c", "property": "point defect", "of": {"defect": "Al on Zr's site"}, "method": {"name": "HSE06 supercell at one k-point, with the atoms held where r²SCAN left them after a search in PBEsol, and corrected for its size", "program": "VASP 6.6.1, with our DFT code for the band gap and the permittivities, and pydefect 0.10.1 for the correction", "known_error": "Only two deep acceptors' levels were checked, which were 0.06 and 0.13 eV deeper than measured; it binds localised holes less deeply than our study in r²SCAN, by up to 2 eV in the widest gaps."}, "notes": ["Charges from +3 to −1 were calculated, in a supercell of 60 atoms whose images lie 10.3 Å apart. There, at one mean-value k-point, away from Γ, VASP relaxed 17 defect structures with PBEsol, and then, with r²SCAN, the best at each charge that the defect held. A relaxation stops, often at its first step in the second functional, once it is predicted to gain under 4 meV more in the first or 8 meV in the second, and that gain is counted. One that runs out of steps may have up to 50 meV left. The size correction (after Kumagai and Oba) uses a static permittivity of 53 to 54 by axis.", "This Al has no valence electron left to give once the defect's charge is −1, so at +1 the further holes are on the host's atoms. Only the nearest neighbours are listed, so longer bonds may be left out.", "The remaining notes are on the crystal's structure and ground state.", "The gap in r²SCAN is typically 20 to 30% too narrow, by our tests."], "caution": "Some of these results are doubtful; see the notes after them.", "structure": {"cell": {"a": 5.947, "c": 14.564}, "sites": [["Ba", "6a", 0, 0, 0.25], ["Zr", "6b", 0, 0, 0], ["O", "18e", 0.4921, 0, 0.25]], "relaxed_in": "r²SCAN", "starting_structure": "a calculated one from the Open Quantum Materials Database"}, "values": {"host_band_gap_eV": 4.7, "stable_charges": [2, 1, -1], "transition_levels": [{"charges": "+2/+1", "above_valence_band_eV": 0.41, "below_conduction_band_eV": 4.29}, {"charges": "+1/-1", "above_valence_band_eV": 0.97, "below_conduction_band_eV": 3.74}]}, "ground_state": {"method": "r²SCAN", "program": "our DFT code", "energy_above_hull_meV_per_atom": 0, "magnetic_order": "none"}, "notes_on_the_results": {"notes": ["VASP then ran HSE06 on five of the defect's structures and on the perfect cell, with the atoms held. Those are the states that were stable in r²SCAN or might become so, and the hybrid hasn't tested any other charge. The valence-band top is the perfect cell's highest level, moved by r²SCAN's step from its k-point to the true top, and the gap of 4.7 eV is HSE06's by our DFT code.", "As the Fermi level rises through the gap, the defect's charge goes from +2 to +1, then −1. (+2/+1) lies 0.41 eV above the valence-band top and 4.29 eV below the conduction-band bottom. (+1/−1) lies 0.97 eV above the valence-band top and 3.74 eV below the conduction-band bottom. It takes more than one electron at once (negative U), and there the charge 0 lies 0.28 eV higher.", "Counting from the valence-band top, the study from r²SCAN's energies, in the same gap, has (+2/0) at 0.82 eV; (0/−1) at 0.94 eV. That study's energy at a charge of 0 isn't plain r²SCAN's, whose self-interaction tends to spread a carrier. The trapped hole's energy is taken from its orbital, as calculated in the same structure without that carrier.", "At a charge of −1, it has 6 O at 2.02 Å, where Zr had 6 O at 2.10 Å. At a charge of +1, it has 6 O at 1.84 to 2.06 Å, where Zr had 6 O at 2.10 Å, and lies 0.3 Å off the site, and 2 O atoms have moved 0.7 Å towards the defect's site, and two O have formed a bond of 1.55 Å. At a charge of +2, with one unpaired electron and 70% of the atoms' spin on four O, it has 6 O at 1.82 to 2.01 Å, where Zr had 6 O at 2.10 Å, and lies 0.3 Å off the site, and 2 O atoms have moved 0.7 to 0.8 Å towards the defect's site, and two O have formed a bond of 1.50 Å.", "At a charge of +2, HSE06 leaves a force of 1.1 eV/Å, net of any in the perfect cell, on an atom, so that state might gain up to some tenths of an eV by relaxing. With self-interaction taken out, the study in r²SCAN traps a hole 0.94 eV from the valence-band top, at a charge of 0. Methods can differ by half an eV or more on such a carrier, even on one structure.", "HSE06 often makes so wide a gap too narrow, by a few tenths of an eV or, in the widest, by over 2 eV, so levels may lie further from one edge or both than is given, and one just inside the true gap may be missed.", "The remaining notes are on the crystal's structure and ground state.", "The crystal's structure is within 0.1 Å of space group Pm-3m."]}, "run_times": {"this_property": ["Our DFT code, r²SCAN single point, 2 runs (10 atoms): 6 s (4×4×4 k-mesh) and 10 s (7×7×7 k-mesh) on 4 vCPUs (AMD EPYC).", "Our DFT code, HSE06 single point (10 atoms, 50 k-points): 11 s on 16 vCPUs (AMD EPYC).", "Our DFT code, r²SCAN single point with band energies (10 atoms, 5×5×5 k-mesh, bands at 4 k-points): 7 s on 4 vCPUs (AMD EPYC).", "Our DFT code, r²SCAN DFPT Γ-point phonons, permittivity and Born charges with their ground state (10 atoms, 4×4×4 k-mesh, further k-points of its own for the field's response): 14 s on 16 vCPUs (AMD EPYC).", "pydefect, finite-size charge corrections, 27 runs: 1 to 3 s each on 4 vCPUs (AMD EPYC), summing to 61 s.", "Its runs, timed or not, include those on the perfect crystal, and the semilocal search for the defect's structures."]}}